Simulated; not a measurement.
{"formula": "Rb3Ca2Br3Cl4", "space_group": "Immm", "property": "effective masses", "method": {"name": "r²SCAN+rVV10 without spin–orbit coupling or phonons, as the bare bands' conductivity masses, averaged over each edge's carriers at 300 K", "program": "The DFT code and BoltzTraP2 26.3.1", "known_error": "We have no test on bands as narrow as its holes', whose masses depend strongly on the functional, and whose real carriers often hop as small polarons, while in our tests the electrons' masses of 12 semiconductors were 8% off HSE06's."}, "notes": ["A carrier's mass is the harmonic mean over directions.", "The distance to the next band is the least at one k-point, among the states within 0.1 eV of the edge.", "Values are capped at 50 mₑ. A heavier mass is only rough, and the interpolation's noise can make it far too light.", "Coordinates of k are in the reciprocal axes of the conventional cell.", "The remaining notes are on the crystal's structure and ground state.", "The gap of a halide in r²SCAN+rVV10 is typically 25 to 35% too narrow, by our tests."], "values": {"electron_mass_mₑ": 0.43, "electron_masses_by_direction_mₑ": {"along b": 0.42, "along a": 0.43, "along c": 0.45}, "electron_density_of_states_mass_mₑ": 0.42, "effective_density_of_conduction_states_at_300_K_per_cm3": 6.9e+18, "conduction_bottom_at": "Γ", "distance_to_the_next_conduction_band_eV": 0.39, "hole_mass_mₑ": 4.3, "hole_masses_by_direction_mₑ": {"along b": 1.4, "along a": "over 50", "along c": "over 50"}, "hole_density_of_states_mass_mₑ": 8.4, "effective_density_of_valence_states_at_300_K_per_cm3": 6.1e+20, "valence_top_at": "zone-boundary point k = (0.5, 0.5, 0)", "distance_to_the_next_valence_band_eV": 0.1}, "structure": {"cell": {"a": 5.309, "b": 5.604, "c": 27.485}, "sites": [["Rb", "2a", 0, 0, 0], ["Rb", "4i", 0, 0, 0.1832], ["Ca", "4i", 0, 0, 0.3952], ["Br", "2c", 0.5, 0.5, 0], ["Br", "4j", 0.5, 0, 0.0968], ["Cl", "4i", 0, 0, 0.2987], ["Cl", "4j", 0.5, 0, 0.3972]], "relaxed_in": "r²SCAN+rVV10", "starting_structure": "a calculated one from the Alexandria database"}, "ground_state": {"method": "r²SCAN+rVV10", "program": "dft", "energy_above_hull_meV_per_atom": 45, "magnetic_order": "none"}, "notes_on_the_results": {"notes": ["Holes, whose edge lies at the zone-boundary point k = (0.5, 0.5, 0): 1.44 mₑ along b, 380 along a and 510 along c, with a harmonic mean of 4.29. Their density-of-states mass, with all bands and valleys, is 8.42 mₑ. At the edge's own wavevector, the next band lies 0.20 eV lower. Among the states within 0.1 eV of the edge, that vertical distance falls to about 0.10 eV."]}, "run_times": {"this_property": ["r²SCAN+rVV10 single point with band energies, 6 runs (12 atoms, 25 k-points): from 7 s (bands at 33 k-points) to 31 s (bands at 320 k-points) on 16 vCPUs (Intel Xeon), summing to 85 s.", "r²SCAN+rVV10 single point with band energies (12 atoms, 25 k-points, bands at 1 k-point): 6 s on 4 vCPUs (Intel Xeon).", "BoltzTraP2, band interpolation and Boltzmann transport (12 atoms, 8 bands, 274 irreducible k-points): 12 s on 4 vCPUs (AMD EPYC).", "Together these used 24 vCPU-minutes."]}}